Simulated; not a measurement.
{"formula": "MnFeNi6", "space_group": "P4/mmm", "property": "magnetic moments under pressure", "method": {"name": "r²SCAN, from cells of slightly less and more volume with the shape and atoms relaxed, at 0 K", "program": "dft", "known_error": "In our tests of r²SCAN on three strongly magnetic metals, the net moment's fall with pressure was within 12% of the measured one in two of them, but three times too small in YFe₂, and in 29 crystals whose d ln m/d ln V was 1 or more, another meta-GGA found no magnetic order in half, and typically differed by a factor of two in the rest."}, "notes": ["The remaining notes are on the crystal's structure and ground state.", "r²SCAN can give a metal moments that are too large, or that the real one lacks, and can choose the wrong order."], "values": {"log_moment_slope_with_log_volume": 0.6, "hydrostatic_bulk_modulus_GPa": 197}, "structure": {"cell": {"a": 3.532, "c": 7.055}, "sites": [["Mn", "1a", 0, 0, 0], ["Fe", "1b", 0, 0, 0.5], ["Ni", "1c", 0.5, 0.5, 0], ["Ni", "1d", 0.5, 0.5, 0.5], ["Ni", "4i", 0, 0.5, 0.2549]], "relaxed_in": "r²SCAN", "starting_structure": "a guess, made by putting other elements into another crystal's structure, and relaxing or resizing it with learned potentials"}, "ground_state": {"method": "r²SCAN", "program": "dft", "energy_above_hull_meV_per_atom": 0, "magnetic_order": "ferromagnetic"}, "notes_on_the_results": {"notes": ["With 2% less and more volume (steps of 0.02 in ln V), and the shape and atoms relaxed, in the same magnetic order, the pressure changes by +4.14 and −3.74 GPa, which is a bulk modulus of 197 GPa. Each 1% of volume changes a by 0.34% and c by 0.33%.", "The integral of the spin density's size, which is 1.58 μB per atom, changes by −1.19% when squeezed and by +1.22% when stretched, so d ln m/d ln V is 0.60. The net moment changes by −0.110 and +0.114 μB per formula unit."]}, "run_times": {"this_property": ["r²SCAN relaxation in a fixed cell, 7 runs (8 atoms, 968 k-points, spin-polarised): from 10 s (1 step) to 32 s (2 steps) on 16 vCPUs, summing to 2.1 min."]}}